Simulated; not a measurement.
{"what": "The passage of one CO molecule from the gas through monolayer h-BN with a triangular nine-atom hole (six B and three N) whose 9 rim atoms each carry one H.", "series": ["Gases through monolayer h-BN with a triangular nine-atom hole (six B and three N) whose 9 rim atoms each carry one H (the gas changes)", "CO through openings in monolayer h-BN (the opening changes)"], "method": "Plane-wave PAW DFT in VASP 6.6.1, with Gaussian smearing of 0.01 eV, and a correction of the energy for the cell's dipole. Structures, and every value that names no other method, are from r²SCAN+rVV10 on Γ alone, at its own lattice constant. Structures, paths and vibrations are on quicker settings (450 eV, coarser grids and softer datasets), and the values under energies are single points at 500 eV. At each minimum and top the next lower total moment was tried too. So was the next higher, if the free guest and the empty sheet have that much, if moments were opposed, or if the gap for turning a spin was under 1.2 eV. Where a low-lying state had two or more unpaired electrons on separate atoms, one start with those opposed was tried as well. The values of HSE06+D3(BJ), rev-vdW-DF2, RPBE+D3(0) are single points at those structures, from r²SCAN+rVV10's lowest spin state and any of another total within 0.4 eV, and not their own minima or saddles. D3 is added by the library dftd3, with no three-body term. The periodic cell is neutral, with one guest, and the sheet free-standing, with no substrate or field. Spin is collinear, with no spin–orbit coupling. Energies are static, with no zero-point or thermal terms, except where they say so.", "search": "The learned potential PET-MAD-S 1.6 proposed the structures. It relaxed the gas from 36 random places and turns within the sheet, each at a fixed height and within 3.1 Å of the defect's middle, and from ten above it. From 3 of the lowest of those in which the gas and the sheet stayed whole, it pulled the gas out to both sides, which gave 3 whole ways through. r²SCAN+rVV10 followed the lowest 2 unlike ones from end to end, by our own optimiser: each image was relaxed across the path, with a spring to its proposed place, and the saddles of any highest humps were then converged with no spring. A saddle's order was tested only in the gas's own vibrations. Minima were relaxed in r²SCAN+rVV10 with every atom free and the cell fixed. No way was tried on which the gas comes out in pieces or changes atoms with the sheet, and reactions weren't searched for, so a lower route or minimum may exist.", "lab_check": "This kind missed four of its five marks against measurements, in r²SCAN+rVV10, one of them only for want of two rates. The barriers out of bilayer silica's cage for Ar, Kr and Xe are 1% under, 11% over and 22% over those that we infer from release temperatures on Ru (Zhong et al., Adv. Funct. Mater. 29, 1806583), so their rise from Ar to Xe is 57% too steep. Ten wells on graphene are 19% deeper in all than values scaled from graphite's, and neon's twice as deep. Three wells' heights are within 4%. Of twelve measured limits on rates through perfect sheets, ten are met, and for two we have no rate. We found no measured barrier for a known vacancy, boundary or hole, so those are unchecked.", "known_errors": "The search can miss a lower path or minimum. Eight random cases were searched again, harder and from another seed: seven gave the same within 2 meV, and one a top 16% higher. In cells 1.8 times as large, three cases on graphene and h-BN had tops and wells within 7%. The other functionals are at the main one's lattice constant, so part of their spread is strain. In graphene and h-BN, RPBE gains about 0.8 eV for each Å by which the sheet's bonds lengthen in all, which can be most of a low barrier, and rev-vdW-DF2 a third of that. On the chalcogenides that turns the relaxations' noise into up to 0.01 eV, or all of helium's well. ", "definitions": "Energies count from the free, relaxed gas and the empty sheet, unless they say otherwise. The path runs from above the sheet to below it. A height is that of the gas's centre of mass over the sheet's middle plane, as that lies about the opening. A well is a minimum in which the gas is whole, and none of its atoms lies within 1.2 times their covalent radii's sum of one of the sheet's. A minimum that fails that test counts as bonded, but for a noble gas's. The energy that is simply called the well's is that of the lowest before the path's first hump, or where the faces are alike, of any deeper one after its last, whose mirror image would come first. One within the opening is any between the first and last humps, and can lie outside the sheet. The contacts are the shortest, and the tightest for the atoms' covalent radii, and needn't be whole shells. An element's widening is the mean move, away from the gas and within the sheet's plane, of its atom that is nearest to the gas and any up to 0.3 Å further. A tilt is the angle of the line from its O to its C from the upward normal.", "empty_sheet": {"cell": "B42N45H9", "lattice_constant_A": 2.498, "faces_are_alike": true, "widest_straight_channel_radius_to_the_nuclei_A": 2.01, "buckling_A": 2.07, "cell_moment_muB": 0, "gap_between_the_cells_levels_at_Γ_eV": {"r²SCAN+rVV10": 4.73, "HSE06+D3(BJ)": 5.16}, "about": "This is the lowest form that was found from starts near the plain cut. One whose atoms have hopped to other sites could be lower.", "largest_move_as_the_opening_relaxed_A": 2.0}, "free_gas": {"bonds_A": ["O–C 1.135"], "moment_muB": 0}, "outcome": "In r²SCAN+rVV10 the top lies under the free gas, so it's a barrier only to a molecule that has settled in a well.", "energies": {"top_over_the_free_gas_eV": {"r²SCAN+rVV10": -0.001, "HSE06+D3(BJ)": 0.039, "rev-vdW-DF2": 0.024, "RPBE+D3(0)": -0.051}, "well_over_the_free_gas_eV": {"r²SCAN+rVV10": -0.185, "HSE06+D3(BJ)": -0.194, "rev-vdW-DF2": -0.177, "RPBE+D3(0)": -0.202}, "well_within_the_opening_over_the_free_gas_eV": {"r²SCAN+rVV10": -0.185, "HSE06+D3(BJ)": -0.194, "rev-vdW-DF2": -0.179, "RPBE+D3(0)": -0.204}, "well_after_the_top_over_the_free_gas_eV": {"r²SCAN+rVV10": -0.124, "HSE06+D3(BJ)": -0.126, "rev-vdW-DF2": -0.119, "RPBE+D3(0)": -0.119}, "top_over_the_well_eV": {"r²SCAN+rVV10": 0.185, "HSE06+D3(BJ)": 0.233, "rev-vdW-DF2": 0.2, "RPBE+D3(0)": 0.15}, "top_over_the_well_within_the_opening_eV": {"r²SCAN+rVV10": 0.184, "HSE06+D3(BJ)": 0.233, "rev-vdW-DF2": 0.202, "RPBE+D3(0)": 0.152}}, "agreement": {"top_over_the_free_gas": "The 4 functionals span 0.090 eV, and differ in sign.", "well_over_the_free_gas": "The 4 functionals span 0.025 eV (14% of r²SCAN+rVV10's value), and agree on the sign.", "note": "At the top the sheet's bonds are 0.08 Å longer in all than when it is empty. By a fit across our cases, that alone lowers RPBE+D3(0)'s value by about 0.1 eV, as the sheet isn't at its own lattice constant, so the spread here isn't that of the fully relaxed methods."}, "the_gas's_vibrations_per_cm": {"about": "Harmonic, with the sheet held still, and negative where imaginary. Those under about 100 are within the noise.", "free": [2191], "at_the_top": [72, 93, 106, 131, 2159], "along_the_path": -27}, "what_zero_point_energy_would_add_to_the_top_eV": 0.023, "well_before_the_top": {"height_A": 1.84, "from_the_axis_A": 1.58, "tilt_degrees": 115, "own_bonds_A": ["O–C 1.135"], "closest_contacts_A": ["C to N 3.21", "C to H 2.85", "O to H 2.81", "C to H 3.01", "C to H 3.07", "C to B 3.61"], "bader_charge_e": -0.01, "largest_move_of_a_sheet_atom_A": 0.06, "cell_moment_muB": 0, "gap_between_the_cells_levels_at_Γ_eV": {"r²SCAN+rVV10": 3.29, "HSE06+D3(BJ)": 4.38}}, "well_within_the_opening": {"height_A": -1.93, "from_the_axis_A": 1.68, "tilt_degrees": 43, "own_bonds_A": ["O–C 1.134"], "closest_contacts_A": ["C to N 3.12", "C to H 2.87", "C to H 2.92", "C to H 2.92", "C to B 3.52", "C to H 3.12"], "bader_charge_e": -0.01, "widening_A": {"N": 0.01, "H": 0.0, "B": 0.0}, "largest_move_of_a_sheet_atom_A": 0.08, "cell_moment_muB": 0, "gap_between_the_cells_levels_at_Γ_eV": {"r²SCAN+rVV10": 3.33, "HSE06+D3(BJ)": 4.44}}, "well_after_the_top": {"height_A": -3.19, "from_the_axis_A": 4.54, "tilt_degrees": 78, "own_bonds_A": ["O–C 1.136"], "closest_contacts_A": ["C to B 3.14", "C to N 3.30", "C to N 3.34"], "bader_charge_e": -0.01, "largest_move_of_a_sheet_atom_A": 0.02, "cell_moment_muB": 0, "gap_between_the_cells_levels_at_Γ_eV": {"r²SCAN+rVV10": 4.22, "HSE06+D3(BJ)": 5.17}}, "top_of_the_path": {"height_A": -0.06, "from_the_axis_A": 0.44, "tilt_degrees": 29, "own_bonds_A": ["O–C 1.138"], "closest_contacts_A": ["O to H 2.22", "C to H 2.37", "O to H 2.38", "C to H 2.62", "C to H 2.66", "C to N 3.09"], "bader_charge_e": -0.02, "widening_A": {"H": 0.07, "N": 0.03}, "largest_move_of_a_sheet_atom_A": 0.33, "cell_moment_muB": 0, "gap_between_the_cells_levels_at_Γ_eV": {"r²SCAN+rVV10": 3.05, "HSE06+D3(BJ)": 4.17}, "energy_of_deforming_the_sheet_alone_eV": 0.06}, "path": {"about": "In r²SCAN+rVV10 on the quicker settings, with the smearing's entropy. Here energies count from the first image, in which the gas is already near the sheet, at about -0.03 eV from the free gas. The images include the saddles that were climbed. The others are only roughly relaxed, on springs, and can lie a few per cent over those. Of two humps that mirror each other only one was climbed.", "images_height_A": [4.77, 4.0, 3.3, 2.8, 2.75, 2.32, 1.98, 1.44, 0.79, -0.06, -0.51, -1.16, -1.73, -1.89, -2.26, -2.41, -2.86, -3.33, -3.79, -4.03, -3.66, -3.96, -4.76], "images_eV": [0.0, -0.03, -0.04, -0.06, -0.07, -0.09, -0.11, -0.11, -0.03, 0.02, 0.01, -0.05, -0.13, -0.15, -0.14, -0.13, -0.09, -0.06, -0.02, -0.02, -0.05, -0.04, 0.0], "images_tilt_degrees": [122, 127, 120, 106, 97, 85, 83, 76, 64, 29, 33, 17, 20, 43, 58, 47, 35, 28, 28, 15, 55, 56, 54], "saddles": [{"height_A": -0.06, "eV": 0.02}, {"height_A": -4.03, "eV": -0.02}]}, "structures": {"about": "Cartesian positions in Å, from r²SCAN+rVV10, of the guest and then of 30 of the sheet's atoms about its way.", "cell": [[14.99, 8.654, 0.0], [-14.99, 8.654, 0.0], [0.0, 0.0, 14.0]], "empty": ["B 3.84 -0.76 -0.88", "N 3.90 0.67 -1.01", "N -2.50 2.95 -0.01", "B -1.25 3.63 0.02", "N 0.00 2.94 0.02", "B 1.25 3.63 0.01", "N 2.50 2.95 0.03", "N -3.78 -3.62 0.42", "B -1.25 -5.03 0.27", "B -2.56 -2.91 0.72", "N -1.32 -3.64 0.64", "B 1.25 -5.03 -0.27", "N 1.32 -3.64 -0.65", "B 2.55 -2.91 -0.72", "N 3.78 -3.62 -0.43", "N 2.63 -1.51 -1.04", "N -5.05 -1.46 0.51", "B -3.84 -0.76 0.88", "N -2.63 -1.51 1.04", "B -5.04 1.44 0.58", "N -3.91 0.66 1.02", "H -0.46 -3.17 0.88", "H -1.78 -1.03 1.28", "H -3.10 1.16 1.38", "H -2.51 1.96 -0.18", "H 0.00 1.93 0.02", "H 2.51 1.96 0.20", "H 3.10 1.16 -1.37", "H 1.78 -1.02 -1.28", "H 0.46 -3.17 -0.88"], "well_before_the_top": ["O 1.94 -0.08 2.03", "C 1.03 -0.57 1.55", "B 3.84 -0.76 -0.88", "N 3.91 0.66 -1.01", "N -2.50 2.95 -0.04", "B -1.25 3.63 -0.01", "N 0.00 2.94 -0.02", "B 1.25 3.63 -0.02", "N 2.50 2.95 0.01", "N -3.79 -3.62 0.43", "B -1.25 -5.03 0.27", "B -2.55 -2.91 0.71", "N -1.32 -3.64 0.63", "B 1.25 -5.03 -0.27", "N 1.32 -3.64 -0.65", "B 2.56 -2.92 -0.73", "N 3.79 -3.62 -0.42", "N 2.63 -1.52 -1.05", "N -5.05 -1.46 0.52", "B -3.83 -0.76 0.87", "N -2.62 -1.51 1.01", "B -5.04 1.44 0.58", "N -3.90 0.67 1.00", "H -0.46 -3.16 0.85", "H -1.76 -1.02 1.22", "H -3.09 1.16 1.35", "H -2.51 1.96 -0.21", "H -0.01 1.93 -0.04", "H 2.51 1.96 0.18", "H 3.11 1.16 -1.38", "H 1.79 -1.04 -1.32", "H 0.46 -3.17 -0.88"], "well_within_the_opening": ["O -1.77 -0.88 -2.28", "C -1.26 -0.31 -1.45", "B 3.84 -0.76 -0.87", "N 3.91 0.66 -1.01", "N -2.50 2.95 -0.05", "B -1.25 3.63 -0.03", "N 0.00 2.94 -0.04", "B 1.25 3.63 -0.03", "N 2.50 2.95 0.01", "N -3.79 -3.62 0.45", "B -1.25 -5.03 0.29", "B -2.56 -2.92 0.75", "N -1.33 -3.64 0.67", "B 1.25 -5.03 -0.25", "N 1.32 -3.64 -0.62", "B 2.55 -2.91 -0.70", "N 3.78 -3.61 -0.42", "N 2.62 -1.51 -1.01", "N -5.05 -1.46 0.52", "B -3.84 -0.76 0.89", "N -2.64 -1.52 1.08", "B -5.04 1.44 0.57", "N -3.90 0.67 1.00", "H -0.46 -3.18 0.91", "H -1.79 -1.03 1.32", "H -3.09 1.16 1.35", "H -2.50 1.95 -0.21", "H -0.01 1.93 -0.07", "H 2.50 1.96 0.17", "H 3.10 1.16 -1.37", "H 1.77 -1.01 -1.22", "H 0.46 -3.17 -0.84"], "well_after_the_top": ["O -0.05 4.07 -3.29", "C -0.07 5.18 -3.06", "B 3.84 -0.76 -0.88", "N 3.90 0.67 -1.02", "N -2.50 2.95 -0.02", "B -1.25 3.63 0.02", "N 0.00 2.94 0.02", "B 1.25 3.63 0.02", "N 2.50 2.95 0.03", "N -3.78 -3.62 0.43", "B -1.25 -5.03 0.27", "B -2.56 -2.91 0.72", "N -1.32 -3.64 0.64", "B 1.25 -5.03 -0.27", "N 1.32 -3.64 -0.65", "B 2.55 -2.91 -0.72", "N 3.78 -3.62 -0.43", "N 2.63 -1.51 -1.04", "N -5.05 -1.46 0.51", "B -3.84 -0.76 0.88", "N -2.63 -1.51 1.03", "B -5.04 1.44 0.58", "N -3.90 0.67 1.01", "H -0.46 -3.17 0.88", "H -1.78 -1.03 1.27", "H -3.10 1.16 1.37", "H -2.51 1.96 -0.19", "H 0.00 1.93 0.01", "H 2.51 1.96 0.19", "H 3.10 1.16 -1.37", "H 1.78 -1.03 -1.28", "H 0.46 -3.17 -0.88"], "top_of_the_path": ["O -0.11 -0.24 -0.51", "C 0.20 -0.69 0.49", "B 3.87 -0.78 -0.98", "N 3.93 0.65 -1.13", "N -2.50 2.95 0.02", "B -1.25 3.64 -0.02", "N -0.01 2.96 -0.10", "B 1.24 3.64 -0.11", "N 2.49 2.95 -0.14", "N -3.79 -3.62 0.47", "B -1.26 -5.02 0.31", "B -2.58 -2.93 0.83", "N -1.33 -3.64 0.73", "B 1.26 -5.02 -0.26", "N 1.33 -3.64 -0.67", "B 2.57 -2.92 -0.79", "N 3.79 -3.62 -0.44", "N 2.68 -1.55 -1.20", "N -5.06 -1.47 0.56", "B -3.87 -0.77 0.99", "N -2.68 -1.55 1.23", "B -5.04 1.43 0.64", "N -3.92 0.66 1.09", "H -0.47 -3.18 0.98", "H -1.86 -1.08 1.59", "H -3.11 1.15 1.45", "H -2.51 1.96 -0.15", "H -0.01 1.95 -0.16", "H 2.49 1.95 0.00", "H 3.14 1.14 -1.52", "H 1.86 -1.08 -1.55", "H 0.47 -3.18 -0.91"]}, "run_times": ["r²SCAN+rVV10 relaxations of the perfect sheet's unit in VASP, at eight lattice constants (2 atoms): 412 s on 8 vCPUs (AMD EPYC).", "starting structures, relaxed by the learned potential PET-MAD-S 1.6, 2 runs (96 atoms): 79 to 372 s each on 4 vCPUs (AMD EPYC, Intel Xeon).", "r²SCAN+rVV10 relaxation in VASP, with any trials of other spin states, 10 runs (96 to 98 atoms): 611 to 5,941 s each on 16 vCPUs (AMD EPYC, Intel Xeon).", "r²SCAN+rVV10 relaxation in VASP, with any trials of other spin states (2 atoms): 258 s on 8 vCPUs (AMD EPYC).", "a search for resting places and paths, by the learned potential PET-MAD-S 1.6 (98 atoms): 2,975 s on 8 vCPUs (AMD EPYC).", "r²SCAN+rVV10 relaxation of one image across its path, in VASP, 112 runs (98 atoms): 244 to 2,150 s each on 16 vCPUs (AMD EPYC, Intel Xeon).", "r²SCAN+rVV10 search for a saddle in VASP, with the guest's vibrations and any trials of other spin states there, 7 runs (98 atoms): 2,438 to 7,195 s each on 16 vCPUs (AMD EPYC, Intel Xeon).", "single points in VASP, with any trials of other spin states, by r²SCAN+rVV10, rev-vdW-DF2, RPBE+D3(0), 5 runs (96 to 98 atoms): 693 to 1,059 s each on 16 vCPUs (AMD EPYC, Intel Xeon).", "single points in VASP, with any trials of other spin states, by r²SCAN+rVV10, HSE06+D3(BJ), 5 runs (96 to 98 atoms): 484 to 807 s each on 32 vCPUs (AMD EPYC, Intel Xeon).", "single points in VASP, with any trials of other spin states, by r²SCAN+rVV10 (96 atoms): 274 s on 16 vCPUs (Intel Xeon).", "the guest's vibrations by finite differences, in r²SCAN+rVV10, in VASP (2 atoms): 657 s on 8 vCPUs (AMD EPYC).", "single points in VASP, with any trials of other spin states, by r²SCAN+rVV10, rev-vdW-DF2, RPBE+D3(0) (2 atoms): 383 s on 8 vCPUs (AMD EPYC).", "single points in VASP, with any trials of other spin states, by r²SCAN+rVV10, HSE06+D3(BJ) (2 atoms): 307 s on 8 vCPUs (AMD EPYC).", "single points in VASP, with any trials of other spin states, by r²SCAN+rVV10 (2 atoms): 113 s on 8 vCPUs (AMD EPYC)."]}